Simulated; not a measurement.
{"property": "formation energy and charge levels of a defect in a 2D semiconductor or insulator", "host": "monolayer PdS₂ (pentagonal)", "formula": "PdS2", "defect": "Ir on a site of Pd", "symbol": "Ir_Pd", "series": ["Atoms on a site of Pd, in monolayer PdS₂, with what is put in changing", "Monolayers with Ir on the site of a cation, with the host changing"], "method": "Plane-wave PAW DFT in our DFT code, on a free-standing monolayer that repeats only in its plane, with no symmetry and no vibrations. r²SCAN+rVV10 made 61 rough relaxations in a cell of 48 sites at one k-point, from different sites, remade bonds, random moves and net spins, and from the lowest neutral shapes among 120 relaxations in the learned potential PET-MAD and in another. r²SCAN+rVV10 relaxed the lowest few at each charge in the main cell of 72 sites at Γ, and HSE06, which has no dispersion here, relaxed the lowest few of those, and each charge's shape at the next. r²SCAN+rVV10 also tried HSE06's lowest. rev-vdW-DF2 relaxed only r²SCAN+rVV10's lowest, or failing that HSE06's. Each of these three functionals has its own lattice, which is held. Forces were brought under 0.025 eV/Å. The charges from −2 to +2 were tried. The screened hybrid is a single point on HSE06's structure. It is r²SCAN with a share of exact exchange that follows the sheet's calculated screening, from 7% at short range to 100% at long range. Spin–orbit coupling is only in the values that name it, which are single points with any moment along the normal. Each listed charge's lowest state in the main cell was tested by our DFT code's search for lower electronic states. A charged cell is corrected to a lone defect by our own form of the dielectric-slab correction (after Komsa and others, Phys. Rev. X 4, 031044), with r²SCAN+rVV10's static polarisabilities and the far atoms' potentials.", "lab_check_and_known_error": "This kind missed its lab check for levels, sites and ionisation energies, and passed it for the type of doping. The levels were measured by tunnelling in Mo and W dichalcogenides on substrates, while these sheets are free, and are themselves uncertain by 0.1 to 0.35 eV. With spin–orbit shifts added, HSE06's one-electron levels missed 21 measured depths by 0.30 eV on average (14% of the gap, against a mark of 10%), mostly by being shallower, and ordered 87% of clearly different pairs rightly. Its charge transition levels missed 12 by 0.29 eV (15%), the screened hybrid's by 0.27 (14%), and both ordered only 55% rightly. HSE06 had the measured type of doping in 24 of 26 cases, and the site, shape or spin in 10 of 14, some of them measured on thicker crystals, and two hosts' ionisation energies missed by 3% on average. Before doubtful measurements were set aside those were 25 of 29, 10 of 15 and, for three hosts, 6%. No formation energy was checked against a measurement. In r²SCAN+rVV10, and mostly in Mo and W dichalcogenides, a cell about twice as large moved formation energies and levels by 0.02 eV on average (under 1% of the mean energy or gap), though a shallow carrier's can move by 0.2. In that functional VASP repeated 49 formation energies to 0.02 eV on average (0.7% of their mean size), and 99 levels to under 0.01 eV (0.3% of the gap). In 59 cases from across this kind, a search with three times the starts found an HSE06 state that was over 0.1 eV lower (4% of a typical gap) at 10 of 195 charges, by up to 0.85 eV, though at none in a Mo or W dichalcogenide.", "definitions": "A defect counts as named while its guests stay near their sites and no other atom leaves its own by most of a bond. Other defects of the same atoms, such as swaps, weren't searched in full. Charge transition levels are thermodynamic, between the lowest shapes and spins found at each charge, and include the weakly screened energy of charging a sheet in vacuum. Of the band gaps, only the screened hybrid's and G₀W₀'s have that energy too, so a level just beyond another method's edge (a negative depth) can be inside a free sheet's gap. The screened hybrid's depths can be a few tenths of an eV too large, as its gap is mostly wider than G₀W₀'s and lacks spin–orbit coupling. A substrate or a dielectric would narrow the gap, and make donors and acceptors shallower. A carrier spreads over the cell if its mean weight on the outer half of the atoms is over 60% of that on all. A charge that is only such a carrier isn't counted, and a method that doesn't hold a charge has no value for its levels. A defect that is positive at mid-gap acts as a donor, and one that is negative as an acceptor, while a neutral one may still be a deep trap. There two charges are given where a level lies within 0.1 eV, and a neutral defect's spread carrier counts as given up. The screening length is 2π times the in-plane polarisability. One-electron levels are Kohn–Sham eigenvalues above that method's valence band, aligned by the far atoms with no charge correction. They're among the ten bands on either side of the last filled one, less those that spread over the cell. Without spin or spin–orbit coupling each holds two electrons. HSE06's solid reservoirs have r²SCAN+rVV10's cells, which are scaled to its own minimum unless they hold layers, chains or molecules. In a limit that is rich in one of the host's elements, the monolayer sets the other's, and no further compound is considered. A method in which the monolayer is unstable against its elements has no such limits. Heights count from the bent sheet, and nearest atoms are in Å from the defect's middle, with z along the normal. Moments are Hirshfeld's. A small v is a vacancy.", "notes": ["HSE06 suits metals poorly, so its formation energies that rest on metallic Pd are less sure, though the levels don't rest on that. In HSE06, r²SCAN+rVV10 and rev-vdW-DF2 that metal has a cohesion of about 3.0, 4.4 and 4.0 eV an atom.", "HSE06 suits metals poorly, so its formation energies that rest on metallic Ir are less sure, though the levels don't rest on that. In HSE06, r²SCAN+rVV10 and rev-vdW-DF2 that metal has a cohesion of about 6.4, 7.6 and 7.7 eV an atom.", "At the charge +2, r²SCAN+rVV10 didn't hold a further hole at the defect.", "At the charge -2, r²SCAN+rVV10 didn't hold a further electron at the defect."], "host_values": {"lattice_constants_Å": {"HSE06": [5.427, 5.524], "r²SCAN+rVV10": [5.407, 5.526], "rev-vdW-DF2": [5.435, 5.551]}, "bonds_in_HSE06_Å": {"S–S": [2.08], "Pd–S": [2.31, 2.32]}, "band_gap_eV": {"HSE06": 2.19, "screened hybrid": 2.76, "r²SCAN+rVV10": 1.44, "rev-vdW-DF2": 1.3, "r²SCAN+rVV10 with spin–orbit coupling": 1.41, "G₀W₀ from r²SCAN, on HSE06's structure": 2.49}, "valence_band_from_the_vacuum_eV": {"HSE06": -6.2, "screened hybrid": -6.53, "r²SCAN+rVV10": -5.75, "rev-vdW-DF2": -5.78, "r²SCAN+rVV10 with spin–orbit coupling": -5.75}, "static_screening_length_in_r²SCAN+rVV10_Å": 24.8, "formation_energy_eV_per_formula_unit": {"HSE06": -1.29, "r²SCAN+rVV10": -0.65, "rev-vdW-DF2": -0.58}}, "formation_energy_when_neutral_eV": {"from fcc Ir and fcc Pd": {"HSE06": 1.11, "r²SCAN+rVV10": 1.07, "rev-vdW-DF2": 1.09}, "on the two limits": "They are lower bounds, since a guest's own compounds with the host's elements may form first, which can raise them by several eV.", "S-rich, with Ir from fcc Ir": {"HSE06": -0.17, "r²SCAN+rVV10": 0.42, "rev-vdW-DF2": 0.51}, "Pd-rich, with Ir from fcc Ir": {"HSE06": 1.11, "r²SCAN+rVV10": 1.07, "rev-vdW-DF2": 1.09}}, "charge_with_the_Fermi_level_at_mid_gap": {"HSE06": "0", "screened hybrid": "0", "r²SCAN+rVV10": "0", "rev-vdW-DF2": "0"}, "charges_stable_within_the_gap": {"HSE06": [0, -1], "screened hybrid": [1, 0, -1]}, "charge_transition_levels": [{"transition": "(+1/0)", "from_the_vacuum_eV": {"HSE06": -6.32, "screened hybrid": -6.27, "r²SCAN+rVV10": -6.09, "rev-vdW-DF2": -6.08, "r²SCAN+rVV10 with spin–orbit coupling": -6.07}, "above_the_valence_band_eV": {"HSE06": -0.11, "screened hybrid": 0.26, "r²SCAN+rVV10": -0.34, "rev-vdW-DF2": -0.3, "r²SCAN+rVV10 with spin–orbit coupling": -0.32}, "below_the_conduction_band_eV": {"HSE06": 2.3, "screened hybrid": 2.5, "r²SCAN+rVV10": 1.77, "rev-vdW-DF2": 1.6, "r²SCAN+rVV10 with spin–orbit coupling": 1.74}}, {"transition": "(0/-1)", "from_the_vacuum_eV": {"HSE06": -4.55, "screened hybrid": -4.61, "r²SCAN+rVV10": -4.61, "rev-vdW-DF2": -4.8, "r²SCAN+rVV10 with spin–orbit coupling": -4.57}, "above_the_valence_band_eV": {"HSE06": 1.65, "screened hybrid": 1.92, "r²SCAN+rVV10": 1.14, "rev-vdW-DF2": 0.98, "r²SCAN+rVV10 with spin–orbit coupling": 1.17}, "below_the_conduction_band_eV": {"HSE06": 0.54, "screened hybrid": 0.84, "r²SCAN+rVV10": 0.29, "rev-vdW-DF2": 0.32, "r²SCAN+rVV10 with spin–orbit coupling": 0.24}}], "agreement_of_the_methods": "HSE06, r²SCAN+rVV10 and rev-vdW-DF2 agree on the sign of the formation energy from the elements, and span 0.04 eV, or 4% of the largest. HSE06, screened hybrid, r²SCAN+rVV10 and rev-vdW-DF2 agree on its charge at mid-gap. From the vacuum, the 4 functionals' (+1/0) levels span 0.24 eV, or 11% of HSE06's gap. From the vacuum, the 4 functionals' (0/-1) levels span 0.25 eV, or 11% of HSE06's gap.", "states": [{"charge": 1, "method": "HSE06", "net_spin_μB": 0, "structure": "One Ir lies on a site of Pd, with 4 S at 2.16 (×2) and 2.33 (×2) Å. The sheet bends by 0.4 Å across the cell.", "Bader_charges_e": ["Ir +0.46"], "one_electron_levels_in_the_gap_eV": {"HSE06": ["0.85: empty, 55% on S, 31% on Ir, 14% on Pd", "2.00: empty, 53% on S, 46% on Pd"], "r²SCAN+rVV10 with spin–orbit coupling": ["0.28 (×2): empty", "1.31 (×2): empty"]}, "charge_correction_eV": 0.7, "nearest_atoms": ["Ir 0.00 0.00 0.00", "S -0.62 2.07 -0.08", "S 0.62 -2.07 0.09", "S 2.21 0.51 -0.54", "S -2.21 -0.51 0.54", "S 3.35 -0.58 0.83", "S -3.35 0.58 -0.83"], "next_states_found": [{"higher_by_eV": {"HSE06": 0.09}, "net_spin_μB": 2, "structure": "One Ir lies on a site of Pd, with 4 S at 2.23 (×2), 2.26 and 2.29 Å. The sheet bends by 0.2 Å across the cell."}]}, {"charge": 0, "method": "HSE06", "net_spin_μB": 1, "structure": "One Ir lies on a site of Pd, with 4 S at 2.24 (×2) and 2.30 (×2) Å.", "largest_moments_μB": ["Ir 0.61", "S 0.10", "S 0.10"], "Bader_charges_e": ["Ir +0.43"], "one_electron_levels_in_the_gap_eV": {"HSE06": ["0.07: up, filled, 66% on S, 23% on Pd, 12% on Ir", "0.04: down, filled, 60% on S, 23% on Pd, 17% on Ir", "1.45: down, empty, 48% on Ir, 40% on S, 12% on Pd"], "r²SCAN+rVV10 with spin–orbit coupling": ["0.06: filled", "0.12: filled", "0.66: empty"]}, "nearest_atoms": ["Ir 0.00 0.00 0.01", "S 0.58 -2.12 -0.43", "S -0.58 2.12 0.44", "S 2.15 0.58 -0.58", "S -2.15 -0.59 0.59", "S -3.31 0.60 -0.69", "S 3.32 -0.60 0.70", "S 0.61 3.40 -0.69", "S -0.61 -3.40 0.69"]}, {"charge": -1, "method": "HSE06", "net_spin_μB": 0, "structure": "One Ir lies on a site of Pd, with 4 S at 2.26 Å.", "Bader_charges_e": ["Ir +0.24"], "one_electron_levels_in_the_gap_eV": {"HSE06": ["0.11: filled, 71% on S, 28% on Pd", "0.52: filled, 73% on Ir, 22% on S, 6% on Pd", "0.61: filled, 54% on Ir, 36% on S, 11% on Pd", "0.93: filled, 44% on Ir, 44% on S, 12% on Pd"], "r²SCAN+rVV10 with spin–orbit coupling": ["0.06 (×2): filled", "0.12 (×2): filled", "0.54 (×2): filled", "0.80 (×2): filled"]}, "charge_correction_eV": 0.73, "nearest_atoms": ["Ir 0.00 0.00 0.00", "S 0.58 -2.10 -0.60", "S -0.58 2.10 0.61", "S -2.11 -0.62 0.57", "S 2.11 0.62 -0.57", "S -3.30 0.60 -0.67", "S 3.29 -0.60 0.67", "S 0.56 3.37 -0.62", "S -0.57 -3.37 0.63"]}], "lowest_neutral_shapes_of_the_search": [{"method": "r²SCAN+rVV10, roughly, in the small cell", "above_the_lowest_eV": 0.0, "net_spin_μB": 1, "structure": "One Ir lies on a site of Pd, with 4 S at 2.24 (×2) and 2.29 (×2) Å."}, {"method": "r²SCAN+rVV10, roughly, in the small cell", "above_the_lowest_eV": 1.39, "net_spin_μB": 1, "structure": "One S lies 0.96 Å sideways from a site of S, with 1 S at 2.08 Å and 2 Pd at 2.36 and 2.39 Å. One S lies 0.33 Å outwards and 0.94 Å sideways from a site of S, with 1 S at 2.08 Å, 1 Ir at 2.33 Å and 1 Pd at 2.42 Å. From it, that site's other neighbours are 1 Pd at 3.49 Å. One Ir lies 0.55 Å along the normal and 0.18 Å sideways from a site of Pd, with 4 S at 2.25 (×2), 2.28 and 2.33 Å. The sheet bends by 0.4 Å across the cell."}], "run_times": ["r²SCAN+rVV10 single point in our DFT code (48 atoms): 17 s on 4 vCPUs (AMD EPYC).", "r²SCAN+rVV10 rough relaxations of the search, up to eight in turn, in our DFT code, 14 runs (48 atoms): 71 to 2,186 s each on 4 vCPUs (AMD EPYC, Intel Xeon).", "relaxations with a learned potential, and not DFT (48 atoms): 8 s on one shared H100.", "relaxations with the learned potential PET-MAD, and not DFT (48 atoms): 170 s on 16 vCPUs (AMD EPYC).", "r²SCAN+rVV10 single point in our DFT code, 5 runs (72 atoms): 25 to 90 s each on 16 vCPUs (AMD EPYC, Intel Xeon).", "r²SCAN+rVV10 relaxation in our DFT code, 8 runs (72 atoms): 77 to 239 s each on 16 vCPUs (AMD EPYC, Intel Xeon).", "HSE06 single point in our DFT code (72 atoms): 10 s on one H200.", "HSE06 relaxation in our DFT code, 5 runs (72 atoms): 57 to 917 s each on 16 vCPUs (AMD EPYC, Intel Xeon).", "HSE06 search for a lower electronic state in our DFT code, 3 runs (72 atoms): 607 to 689 s each on 16 vCPUs (AMD EPYC, Intel Xeon).", "r²SCAN+rVV10 search for a lower electronic state in our DFT code, 3 runs (72 atoms): 228 to 239 s each on 16 vCPUs (AMD EPYC, Intel Xeon).", "screened hybrid single point in our DFT code (72 atoms): 21 s on one H200.", "screened hybrid single point with a search for a lower electronic state in our DFT code (72 atoms): 40 s on one H100.", "rev-vdW-DF2 single point in our DFT code (72 atoms): 16 s on 16 vCPUs (AMD EPYC).", "rev-vdW-DF2 relaxation with a search for a lower electronic state in our DFT code, 3 runs (72 atoms): 35 to 101 s each on 16 vCPUs (Intel Xeon).", "r²SCAN+rVV10 spin–orbit single point in our DFT code (72 atoms): 13 s on one H200.", "r²SCAN+rVV10 spin–orbit single point with a search for a lower electronic state in our DFT code, 3 runs (72 atoms): 14 to 21 s each on one H200.", "screened hybrid single point with a search for a lower electronic state in our DFT code, 2 runs (72 atoms): 35 to 74 s each on one H200."]}